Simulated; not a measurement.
{"formula": "RbLiReBr6", "space_group": "P-31c", "property": "band gap", "method": {"name": "HSE06, without phonons or spin–orbit coupling", "program": "dft", "known_error": "In our one test on a magnet of a 4d or 5d metal HSE06's gap was about 2 eV wider than the measured one, and in 44 magnetic insulators of 3d metals it missed by 0.7 eV on average."}, "notes": ["Whether the gap is direct is judged in the zone of the magnetic cell, which is twice as large as the crystal's primitive cell and folds its bands.", "Excitations within a partly filled d shell can absorb light far below this gap.", "Spin–orbit coupling, which is left out, may change this gap.", "The remaining notes are on the crystal's structure and ground state.", "The magnetic orders were compared without spin–orbit coupling, which is strong on Re, and can change which is lowest.", "r²SCAN+rVV10 can choose the wrong magnetic order, or give one to a crystal that really has none."], "caution": "The crystal's structure or ground state is in some doubt; see the notes after the results.", "structure": {"cell": {"a": 6.738, "c": 15.101}, "sites": [["Rb", "2b", 0, 0, 0], ["Li", "2c", "1/3", "2/3", 0.25], ["Re", "2d", "2/3", "1/3", 0.25], ["Br", "12i", 0.0192, 0.3725, 0.6533]], "relaxed_in": "r²SCAN+rVV10", "starting_structure": "a calculated one from the Alexandria database"}, "values": {"band_gap_eV": 2.85, "gap_type": "direct", "least_direct_gap_eV": 2.85, "band_gap_with_spin_orbit_eV": null}, "ground_state": {"method": "r²SCAN+rVV10", "program": "dft", "energy_above_hull_meV_per_atom": 68, "band_gap_eV": 1.87, "band_gap_with_spin_orbit_eV": 1.62, "magnetic_order": "antiferromagnetic"}, "notes_on_the_results": {"notes": ["HSE06 with spin–orbit coupling isn't set up here for magnets. The change that the coupling makes in r²SCAN+rVV10 would leave a gap of 2.61 eV, but what it does to this partly filled shell there needn't hold in HSE06.", "The remaining notes are on the crystal's structure and ground state.", "The ground state's band edges weren't searched for again with spin–orbit coupling, so its gap with that may be too wide."]}, "run_times": {"this_property": ["HSE06 single point with band energies (36 atoms, 4 k-points, bands at 8 k-points, spin-polarised): 4.1 min on 32 vCPUs (Intel Xeon)."]}}